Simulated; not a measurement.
{"material": "Ni₅Ga₃ on O-terminated diamond(001)", "family": "contacts to diamond", "design": {"semiconductor": "diamond", "face": "(001)", "contact": "Ni5Ga3", "termination": "O"}, "name": "Ni₅Ga₃ on O-terminated diamond(001)", "semiconductor": "diamond", "semiconductor_face": "(001)", "contact": "Ni5Ga3", "contact_structure": "relaxed from COD 1523251", "contact_space_group": "Cmmm", "spin": "none, so any magnetic order is left out", "terminating_element": "O", "segregated_element": null, "method": "Periodic cells of alternating semiconductor and contact, each with two interfaces and its own orientation of the contact, which takes the strain. The learned potential PET-MAD chose each cell's endings and arrangement. Our DFT code then relaxed all but the semiconductor's middle in r²SCAN (PAW, 480 eV). A barrier joins r²SCAN's Fermi level to the bulk's HSE06 band edges through the electrostatic potential in that middle, with spin–orbit coupling in the valence edge. It and the interface energy are means of the cell's two interfaces. The interface energy is against the bulk semiconductor and the strained contact, whose strain energy is the learned potential's, at the chemical potentials given, which are in the middle of any range that is left free, and against the pure element for any added atoms. That with no reservoir has each cell at the potentials that favour it least, of those that the two crystals allow. A relaxation has settled once its forces are under 0.12 eV/Å and the next step promises under 0.03 eV, or once they are under 0.35 eV/Å and two steps have gained under 0.03 eV.", "check_against_measurements": {"summary": "This method failed its comparison with measurements on such contacts. Against published hole barriers of 38 contacts on bare or terminated diamond, it was 0.62 eV off (root mean square), and 0.31 eV too high on average. The difference between two contacts or terminations was 0.66 eV off, which ties with the 0.67 eV of predicting none. Compounds and interface energies are unchecked. That comparison came before terminated faces were made to keep their order, and a rerun of most of those cases was no better. The calculated gap is 5.30 eV, against a measured 5.47 (as quoted by Baumann and Nemanich, Journal of Applied Physics 83, 2072, 1998). So these values are this method's, and aren't known to be a real contact's.", "properties": {}}, "notes": ["with one cell, the barrier is that of the arrangement found, and another search could give a different one", "the interface energy includes the added atoms' binding, against their own gas or crystal, so it can be negative", "every interface is clean and at 0 K; the search lets the outer 3 to 4 Å of each crystal mix, which for a reactive metal can take up most or all of the contact, as that may be only 11 Å thick", "the search is short and can miss the lowest arrangement, and the barriers have no image lowering or band bending", "the k-mesh is shifted to leave out the zone's centre, so states at a band's very edge aren't sampled; a negative barrier means that the Fermi level lies in the band, and its size is rough", "VASP supplied the band edges' small steps from the k-mesh to the true extrema, and the spin–orbit shift", "each face has one terminating atom for each of its outer atoms, and the search favoured arrangements that keep that layer on it under the contact"], "electron_barrier_eV": 3.32, "hole_barrier_eV": 1.97, "hse06_band_gap_eV": 5.3, "interface_energy_J_per_m2": -1.74, "interface_energy_with_no_reservoir_J_per_m2": -1.38, "values_are": "means over the cells", "cells_without_a_result": 0, "barrier_standard_error_eV": 0.52, "barrier_standard_error_is": "from the 0.52 eV by which such a contact's cells usually scatter", "chemical_potentials_against_the_elements_eV": {"C": 0.0, "Ni": -0.29, "Ga": -0.48}, "cells": [{"contact_face": "(110)", "contact_strains_percent": [2.1, 0.7], "area_angstrom2": 38.0, "formula": "C132Ga18Ni24O12", "electron_barrier_eV": 3.32, "hole_barrier_eV": 1.97, "interface_energy_J_per_m2": -1.74, "rough_electron_barriers_at_the_semiconductors_upper_and_lower_faces_from_the_field_in_its_middle_eV": [3.42, 3.23], "k_mesh": [6, 4, 1], "largest_force_eV_per_angstrom": 0.253, "relaxation_settled": true, "thickest_mixed_layer_angstrom": 0.0, "contact_atoms": 42, "contact_atoms_over_3.6_angstrom_from_the_semiconductors": 36, "structure_from_the_learned_potential": {"lattice_angstrom": [[5.035, 0.0, 0.0], [0.0, 7.553, 0.0], [2.136, 1.219, 36.497]], "species": ["Ga", "Ga", "Ni", "Ni", "Ni", "Ga", "Ni", "Ga", "Ni", "Ga", "Ga", "Ni", "O", "O", "O", "O", "O", "O", "C", "C", "C", "C", "C", "C", "C", "C", "C", "C", "C", "C", "C", "C", "C", "C", "C", "C", "C", "C", "C", "C", "C", "C", "C", "C", "C", "C", "C", "C", "C", "C", "C", "C", "C", "C", "C", "C", "C", "C", "C", "C", "C", "C", "C", "C", "C", "C", "C", "C", "C", "C", "C", "C", "C", "C", "C", "C", "C", "C", "C", "C", "C", "C", "C", "C", "C", "C", "C", "C", "C", "C", "C", "C", "C", "C", "C", "C", "C", "C", "C", "C", "C", "C", "C", "C", "C", "C", "C", "C", "C", "C", "C", "C", "C", "C", "C", "C", "C", "C", "C", "C", "C", "C", "C", "C", "C", "C", "C", "C", "C", "C", "C", "C", "C", "C", "C", "C", "C", "C", "C", "C", "C", "C", "C", "C", "C", "C", "C", "C", "C", "C", "O", "O", "O", "O", "O", "O", "Ga", "Ga", "Ga", "Ni", "Ni", "Ga", "Ni", "Ni", "Ga", "Ga", "Ni", "Ni", "Ni", "Ni", "Ga", "Ga", "Ni", "Ni", "Ga", "Ga", "Ni", "Ni", "Ni", "Ni", "Ga", "Ga", "Ni", "Ni", "Ni", "Ni"], "cartesian_positions_angstrom": [[3.542, 3.027, -14.491], [3.488, 6.843, -14.416], [0.877, 6.841, -14.061], [0.964, 3.032, -14.055], [4.463, 4.933, -13.132], [1.937, 5.022, -13.032], [4.507, 1.159, -13.011], [1.969, 1.054, -12.944], [2.905, 3.043, -12.237], [4.929, 6.799, -11.628], [0.165, 3.082, -11.614], [2.524, 5.022, -10.509], [1.225, 6.343, -10.216], [3.814, 3.73, -10.168], [3.742, 6.381, -10.152], [1.27, 3.697, -10.153], [0.018, 1.273, -9.698], [2.525, 1.267, -9.647], [0.818, 6.314, -8.878], [4.221, 6.317, -8.847], [3.776, 1.257, -8.847], [1.264, 1.261, -8.84], [4.224, 3.748, -8.842], [0.823, 3.754, -8.836], [1.181, 5.04, -8.046], [3.87, 5.032, -8.039], [3.824, 2.511, -7.998], [3.83, -0.001, -8.001], [1.222, 2.519, -7.998], [1.224, 7.548, -8.013], [2.528, 5.036, -7.214], [2.523, 2.545, -7.149], [2.526, 7.522, -7.157], [5.046, 0.029, -7.067], [0.007, 2.483, -7.064], [0.007, 5.037, -7.058], [2.516, 6.282, -6.263], [2.522, 3.789, -6.261], [2.523, 1.256, -6.25], [0.006, 6.299, -6.199], [0.005, 3.768, -6.198], [0.002, 1.257, -6.184], [1.269, 6.292, -5.334], [3.77, 6.292, -5.344], [3.774, 3.782, -5.338], [1.27, 3.776, -5.339], [3.771, 1.256, -5.327], [1.271, 1.257, -5.334], [3.772, 5.038, -4.45], [3.766, -0.005, -4.447], [1.264, 5.031, -4.449], [3.766, 2.52, -4.448], [1.268, 2.515, -4.448], [1.27, 7.554, -4.446], [2.518, 0.0, -3.561], [2.518, 2.518, -3.561], [2.518, 5.036, -3.561], [0.0, 0.0, -3.561], [0.0, 2.518, -3.561], [0.0, 5.036, -3.561], [2.518, 1.259, -2.67], [2.518, 3.777, -2.67], [2.518, 6.294, -2.67], [0.0, 1.259, -2.67], [0.0, 3.777, -2.67], [5.036, 6.294, -2.67], [3.777, 6.294, -1.78], [3.777, 1.259, -1.78], [3.777, 3.777, -1.78], [1.259, 6.294, -1.78], [1.259, 1.259, -1.78], [1.259, 3.777, -1.78], [3.777, 7.553, -0.89], [3.777, 2.518, -0.89], [3.777, 5.036, -0.89], [1.259, 7.553, -0.89], [1.259, 2.518, -0.89], [1.259, 5.036, -0.89], [0.0, 5.036, 0.0], [0.0, 0.0, 0.0], [0.0, 2.518, 0.0], [2.518, 5.036, 0.0], [2.518, 0.0, 0.0], [2.518, 2.518, 0.0], [0.0, 6.294, 0.89], [0.0, 1.259, 0.89], [0.0, 3.777, 0.89], [2.518, 6.294, 0.89], [2.518, 1.259, 0.89], [2.518, 3.777, 0.89], [1.259, 3.777, 1.78], [1.259, 6.294, 1.78], [1.259, 1.259, 1.78], [3.777, 3.777, 1.78], [3.777, 6.294, 1.78], [3.777, 1.259, 1.78], [1.259, 5.036, 2.67], [1.259, 7.553, 2.67], [1.259, 2.518, 2.67], [3.777, 5.036, 2.67], [3.777, 7.553, 2.67], [3.777, 2.518, 2.67], [2.518, 2.518, 3.561], [2.518, 5.036, 3.561], [2.518, 0.0, 3.561], [5.036, 2.518, 3.561], [5.036, 5.036, 3.561], [5.036, 0.0, 3.561], [0.004, 3.778, 4.442], [2.521, 1.256, 4.452], [2.52, 6.295, 4.452], [2.523, 3.777, 4.453], [-0.003, 1.257, 4.445], [0.001, 6.297, 4.449], [3.786, 1.258, 5.34], [3.792, 3.776, 5.34], [3.783, 6.299, 5.341], [1.253, 3.777, 5.337], [1.25, 1.256, 5.332], [1.255, 6.292, 5.338], [3.794, 2.516, 6.226], [1.253, -0.001, 6.231], [1.253, 2.514, 6.219], [3.785, 5.04, 6.227], [3.787, 0.0, 6.231], [1.249, 5.036, 6.23], [2.521, 2.52, 7.071], [2.517, 5.028, 7.086], [2.521, 0.004, 7.089], [0.009, 2.518, 7.144], [5.038, 7.542, 7.15], [5.034, 5.047, 7.148], [2.523, 6.289, 7.948], [2.52, 1.292, 7.953], [2.518, 3.746, 7.954], [5.04, 1.228, 8.044], [0.002, 3.809, 8.042], [0.004, 6.295, 8.095], [3.731, 3.777, 8.888], [3.734, 1.25, 8.896], [1.307, 1.257, 8.892], [1.302, 3.78, 8.894], [3.7, 6.29, 8.92], [1.345, 6.297, 8.931], [3.344, 0.003, 9.737], [1.252, 2.519, 9.738], [3.789, 2.517, 9.737], [3.356, 5.019, 9.73], [1.696, 0.011, 9.741], [1.693, 5.02, 9.755], [5.039, 2.52, 10.545], [2.522, 2.537, 10.595], [3.801, 0.057, 11.035], [3.823, 4.95, 11.028], [1.269, 0.051, 11.051], [1.275, 4.975, 11.084], [0.004, 6.301, 11.893], [2.567, 4.341, 12.369], [2.548, 0.423, 12.48], [3.255, 2.425, 13.767], [3.525, 6.128, 13.858], [0.912, 2.056, 13.978], [1.053, 6.74, 14.057], [1.62, 4.356, 14.644], [3.975, 0.503, 15.042], [4.08, 4.235, 15.073], [5.073, 6.105, 16.159], [5.055, 2.392, 16.174], [2.584, 6.159, 16.092], [2.574, 2.386, 16.116], [1.304, 4.261, 17.144], [1.308, 0.482, 17.032], [3.716, 4.271, 17.534], [3.726, 0.495, 17.462], [4.698, 6.169, 18.568], [4.697, 2.369, 18.584], [2.165, 6.17, 18.513], [2.168, 2.365, 18.533], [0.65, 4.27, 19.616], [0.668, 0.49, 19.631], [3.098, 4.269, 19.976], [3.111, 0.487, 19.942], [4.384, 6.169, 21.024], [4.364, 2.361, 21.024], [1.862, 6.166, 20.954], [1.854, 2.367, 20.986]]}, "structure_relaxed_in_r2scan": {"lattice_angstrom": [[5.035, 0.0, 0.0], [0.0, 7.553, 0.0], [2.07, 1.236, 36.682]], "species": ["Ga", "Ga", "Ni", "Ni", "Ni", "Ga", "Ni", "Ga", "Ni", "Ga", "Ga", "Ni", "O", "O", "O", "O", "O", "O", "C", "C", "C", "C", "C", "C", "C", "C", "C", "C", "C", "C", "C", "C", "C", "C", "C", "C", "C", "C", "C", "C", "C", "C", "C", "C", "C", "C", "C", "C", "C", "C", "C", "C", "C", "C", "C", "C", "C", "C", "C", "C", "C", "C", "C", "C", "C", "C", "C", "C", "C", "C", "C", "C", "C", "C", "C", "C", "C", "C", "C", "C", "C", "C", "C", "C", "C", "C", "C", "C", "C", "C", "C", "C", "C", "C", "C", "C", "C", "C", "C", "C", "C", "C", "C", "C", "C", "C", "C", "C", "C", "C", "C", "C", "C", "C", "C", "C", "C", "C", "C", "C", "C", "C", "C", "C", "C", "C", "C", "C", "C", "C", "C", "C", "C", "C", "C", "C", "C", "C", "C", "C", "C", "C", "C", "C", "C", "C", "C", "C", "C", "C", "O", "O", "O", "O", "O", "O", "Ga", "Ga", "Ga", "Ni", "Ni", "Ga", "Ni", "Ni", "Ga", "Ga", "Ni", "Ni", "Ni", "Ni", "Ga", "Ga", "Ni", "Ni", "Ga", "Ga", "Ni", "Ni", "Ni", "Ni", "Ga", "Ga", "Ni", "Ni", "Ni", "Ni"], "cartesian_positions_angstrom": [[3.705, 3.023, -14.608], [3.643, 6.839, -14.561], [1.066, 6.834, -14.226], [1.145, 3.026, -14.226], [4.636, 4.956, -13.262], [2.104, 5.022, -13.114], [4.688, 1.122, -13.111], [2.133, 1.048, -13.045], [3.07, 3.038, -12.36], [4.952, 6.758, -11.702], [0.331, 3.109, -11.81], [2.511, 5.039, -10.445], [1.214, 6.339, -10.198], [3.772, 3.75, -10.156], [3.745, 6.365, -10.165], [1.253, 3.723, -10.172], [-0.003, 1.256, -9.708], [2.512, 1.254, -9.66], [0.805, 6.306, -8.876], [4.2, 6.317, -8.866], [3.773, 1.265, -8.854], [1.251, 1.258, -8.856], [4.197, 3.762, -8.862], [0.811, 3.754, -8.866], [1.168, 5.03, -8.046], [3.852, 5.041, -8.035], [3.809, 2.521, -8.004], [3.81, 0.001, -8.013], [1.207, 2.518, -8.012], [1.213, 7.548, -8.02], [2.512, 5.037, -7.213], [2.507, 2.545, -7.161], [2.511, 7.529, -7.165], [5.03, 0.03, -7.079], [-0.006, 2.486, -7.068], [-0.007, 5.038, -7.057], [2.511, 6.288, -6.273], [2.514, 3.787, -6.269], [2.513, 1.26, -6.26], [-0.003, 6.304, -6.207], [-0.005, 3.771, -6.205], [-0.004, 1.255, -6.192], [1.262, 6.294, -5.345], [3.765, 6.294, -5.348], [3.766, 3.779, -5.342], [1.262, 3.777, -5.343], [3.763, 1.256, -5.337], [1.265, 1.256, -5.339], [3.77, 5.038, -4.453], [3.766, -0.002, -4.45], [1.264, 5.036, -4.452], [3.766, 2.517, -4.45], [1.268, 2.515, -4.45], [1.268, 7.553, -4.45], [2.518, 0.0, -3.561], [2.518, 2.518, -3.561], [2.518, 5.036, -3.561], [0.0, 0.0, -3.561], [0.0, 2.518, -3.561], [0.0, 5.036, -3.561], [2.518, 1.259, -2.67], [2.518, 3.777, -2.67], [2.518, 6.294, -2.67], [0.0, 1.259, -2.67], [0.0, 3.777, -2.67], [5.036, 6.294, -2.67], [3.777, 6.294, -1.78], [3.777, 1.259, -1.78], [3.777, 3.777, -1.78], [1.259, 6.294, -1.78], [1.259, 1.259, -1.78], [1.259, 3.777, -1.78], [3.777, 7.553, -0.89], [3.777, 2.518, -0.89], [3.777, 5.036, -0.89], [1.259, 7.553, -0.89], [1.259, 2.518, -0.89], [1.259, 5.036, -0.89], [0.0, 5.036, 0.0], [0.0, 0.0, 0.0], [0.0, 2.518, 0.0], [2.518, 5.036, 0.0], [2.518, 0.0, 0.0], [2.518, 2.518, 0.0], [0.0, 6.294, 0.89], [0.0, 1.259, 0.89], [0.0, 3.777, 0.89], [2.518, 6.294, 0.89], [2.518, 1.259, 0.89], [2.518, 3.777, 0.89], [1.259, 3.777, 1.78], [1.259, 6.294, 1.78], [1.259, 1.259, 1.78], [3.777, 3.777, 1.78], [3.777, 6.294, 1.78], [3.777, 1.259, 1.78], [1.259, 5.036, 2.67], [1.259, 7.553, 2.67], [1.259, 2.518, 2.67], [3.777, 5.036, 2.67], [3.777, 7.553, 2.67], [3.777, 2.518, 2.67], [2.518, 2.518, 3.561], [2.518, 5.036, 3.561], [2.518, 0.0, 3.561], [5.036, 2.518, 3.561], [5.036, 5.036, 3.561], [5.036, 0.0, 3.561], [-0.001, 3.778, 4.446], [2.515, 1.257, 4.455], [2.515, 6.294, 4.452], [2.515, 3.779, 4.454], [-0.0, 1.258, 4.446], [-0.004, 6.294, 4.448], [3.786, 1.256, 5.341], [3.785, 3.774, 5.34], [3.778, 6.296, 5.342], [1.246, 3.777, 5.342], [1.246, 1.25, 5.344], [1.25, 6.297, 5.339], [3.781, 2.515, 6.226], [1.247, -0.007, 6.238], [1.245, 2.514, 6.222], [3.778, 5.037, 6.227], [3.775, -0.003, 6.236], [1.245, 5.04, 6.228], [2.511, 2.515, 7.077], [2.511, 5.028, 7.089], [2.511, -0.002, 7.1], [-0.003, 2.517, 7.145], [5.029, 7.543, 7.158], [5.029, 5.043, 7.153], [2.512, 6.286, 7.954], [2.511, 1.286, 7.954], [2.512, 3.744, 7.956], [5.027, 1.232, 8.051], [-0.006, 3.803, 8.046], [-0.003, 6.292, 8.1], [3.73, 3.778, 8.895], [3.723, 1.251, 8.9], [1.297, 1.252, 8.896], [1.293, 3.775, 8.9], [3.696, 6.289, 8.926], [1.331, 6.282, 8.936], [3.34, 0.004, 9.752], [1.248, 2.513, 9.739], [3.768, 2.515, 9.742], [3.35, 5.021, 9.745], [1.681, 0.003, 9.746], [1.689, 5.014, 9.763], [5.028, 2.521, 10.54], [2.507, 2.506, 10.599], [3.77, 0.048, 11.048], [3.81, 4.963, 11.032], [1.252, 0.038, 11.044], [1.283, 4.979, 11.078], [-0.027, 6.303, 11.939], [2.563, 4.38, 12.427], [2.508, 0.425, 12.527], [3.245, 2.451, 13.821], [3.465, 6.154, 13.883], [0.948, 2.072, 14.031], [1.023, 6.641, 14.055], [1.648, 4.35, 14.723], [4.014, 0.514, 15.08], [4.104, 4.276, 15.128], [5.113, 6.136, 16.23], [5.088, 2.416, 16.203], [2.624, 6.177, 16.133], [2.608, 2.419, 16.193], [1.36, 4.281, 17.197], [1.355, 0.507, 17.061], [3.782, 4.278, 17.594], [3.778, 0.517, 17.501], [4.748, 6.187, 18.624], [4.768, 2.38, 18.623], [2.218, 6.186, 18.564], [2.235, 2.38, 18.625], [0.698, 4.287, 19.686], [0.726, 0.501, 19.681], [3.15, 4.283, 20.018], [3.166, 0.501, 19.993], [4.461, 6.181, 21.086], [4.442, 2.378, 21.073], [1.944, 6.178, 21.014], [1.934, 2.382, 21.073]]}}], "notes_on_the_results": {"notes": ["the search could add or remove atoms at the chemical potentials given, as if from a reservoir, and the interface energy includes what that gained; had the two crystals been their only source, with pure elements left over, the same cells would give −1.38 J/m², or less if those elements reacted in turn"]}, "run_times": ["structure search with the learned potential PET-MAD, 2 runs (131 to 186 atoms): 1,113 to 1,544 s each on 16 vCPUs (AMD EPYC).", "r²SCAN relaxation in our DFT code (186 atoms): 315 s on 16 vCPUs (AMD EPYC).", "r²SCAN single point in our DFT code (186 atoms): 547 s on 16 vCPUs (AMD EPYC)."]}